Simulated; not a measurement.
{"formula": "Ca3Ga2As4", "space_group": "Pnnm", "property": "Bader charges", "method": {"name": "r²SCAN, with Bader's analysis of the density", "program": "our DFT code", "known_error": "In our tests on over 100 crystals, our DFT code's and VASP's mean charges of an element differed by 0.01 e in the median, and by about 0.3 e at most, in perchlorates, where our DFT code's match a calculation with all the electrons."}, "notes": ["Sites are numbered by element in the order of the structure's list, and are given only where an element's atoms differ by 0.05 e or more.", "A Bader charge is not an oxidation state: in a salt it's usually smaller, and in an alloy it also counts how the atoms share the space.", "Our own script averages the atoms' charges, and gives any maximum of the density on a bond between two like atoms of a non-metal or metalloid to those atoms."], "caution": "The crystal's structure or ground state is in some doubt; see the notes after the results.", "structure": {"cell": {"a": 6.591, "b": 15.734, "c": 4.156}, "sites": [["Ca", "2a", 0, 0, 0], ["Ca", "4g", 0.2853, 0.1966, 0], ["Ga", "4g", 0.1329, 0.4142, 0], ["As", "4g", 0.2432, 0.8343, 0], ["As", "4g", 0.2379, 0.5665, 0]], "relaxed_in": "r²SCAN", "starting_structure": "a calculated one from the Alexandria database"}, "values": {"mean_charges_e": {"Ca": 1.43, "Ga": 0.65, "As": -1.4}, "charges_of_unlike_sites_e": {"As1": -1.44, "As2": -1.36}, "mean_basin_volumes_Å3": {"Ca": 14.3, "Ga": 16.9, "As": 34.7}}, "ground_state": {"method": "r²SCAN", "program": "our DFT code", "energy_above_hull_meV_per_atom": 0, "magnetic_order": "none"}, "notes_on_the_results": {"notes": ["The remaining notes are on the crystal's structure and ground state.", "Learned potentials relaxed some other structures of this formula and put them higher, and DFT didn't calculate them, so one may still be lower.", "At its size, the gap in r²SCAN is typically 20 to 40% too narrow, by our tests, and can be under half the real one."]}, "run_times": {"this_property": ["Our DFT code, r²SCAN single point with Bader charges (18 atoms, 100 k-points): 46 s on 4 vCPUs (AMD EPYC)."]}}